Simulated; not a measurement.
{"formula": "HfAl4C4", "space_group": "P-3m1", "property": "core-level shift in X-ray photoemission", "of": {"line": "Al 2p", "reference": "aluminium, in space group 225"}, "method": {"name": "r²SCAN without spin–orbit coupling, with a core electron lifted to the Fermi level on one atom in a supercell of 162 atoms, and the valence electrons relaxed (ΔSCF). Our own script subtracts the reference crystal's result", "program": "VASP 6.6.1", "known_error": "In our tests on 43 lines of metals it missed the measured shifts by 0.3 eV on average, and Pd's and Pt's in intermetallics were about 0.6 too high."}, "notes": ["The sites of Al are numbered as the structure lists them, and a value without a site is the mean over its atoms.", "A positive shift is a higher binding energy than the reference's. The initial-state part is from the level's depth in the ground state, and the screening part is positive where the hole is screened less well than in the reference. Satellites, vibrations and surfaces are left out.", "The level's depth is from the crystal's own cell, and the screening part from two runs of the supercell with the same settings, with the hole and without. There the hole's atom is a species of its own, and the others may have softer PAW files.", "The reference was calculated at its measured structure."], "values": {"binding_energy_from_the_fermi_level_eV": 72.11, "binding_energy_shift_eV": -0.59, "initial_state_part_eV": -1.55, "screening_part_eV": 0.96, "binding_energy_from_the_fermi_level_by_site_eV": {"Al1": 72.49, "Al2": 71.47, "Al3": 73.09, "Al4": 71.41}, "binding_energy_shift_by_site_eV": {"Al1": -0.21, "Al2": -1.23, "Al3": 0.39, "Al4": -1.29}, "initial_state_part_by_site_eV": {"Al1": -1.05, "Al2": -2.27, "Al3": -0.59, "Al4": -2.3}, "screening_part_by_site_eV": {"Al1": 0.83, "Al2": 1.03, "Al3": 0.97, "Al4": 1.01}, "counted_from": "the Fermi level", "reference_counted_from": "the Fermi level"}, "structure": {"cell": {"a": 3.326, "c": 21.924}, "sites": [["Hf", "2d", "1/3", "2/3", 0.0608], ["Al", "2c", 0, 0, 0.165], ["Al", "2c", 0, 0, 0.3514], ["Al", "2d", "1/3", "2/3", 0.5454], ["Al", "2d", "1/3", "2/3", 0.7322], ["C", "1a", 0, 0, 0], ["C", "1b", 0, 0, 0.5], ["C", "2c", 0, 0, 0.2531], ["C", "2d", "1/3", "2/3", 0.6328], ["C", "2d", "1/3", "2/3", 0.8768]], "relaxed_in": "r²SCAN", "starting_structure": "a calculated one from the Materials Cloud three-dimensional crystals database, as copied in the data set Massive Atomic Diversity"}, "ground_state": {"method": "r²SCAN", "program": "our DFT code", "energy_above_hull_meV_per_atom": 12, "magnetic_order": "none"}, "run_times": {"this_property": ["VASP, r²SCAN ground state with its core levels, 2 runs: 12 s (1 atom, 23×23×23 k-mesh) and 7.4 min (18 atoms, 450 k-points) on 16 vCPUs (AMD EPYC).", "VASP, r²SCAN ΔSCF core-level binding energy from a ground state and a core-hole run, 5 runs: from 77 s (27 atoms, 4×4×4 k-mesh) to 3.4 h (162 atoms, 36 k-points) on 16 vCPUs (AMD EPYC), summing to 7.8 h.", "Together these used 127 vCPU-hours.", "Its runs, timed or not, include those on its reference."]}}